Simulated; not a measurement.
{"formula": "CaZnO2", "space_group": "Pna2_1", "property": "point defect", "of": {"defect": "Li on Zn's site"}, "method": {"name": "HSE06 supercell at one k-point, with the atoms held where r²SCAN left them after a search in PBEsol, and corrected for its size", "program": "VASP 6.6.1, with our DFT code for the band gap and the permittivities, and pydefect 0.10.1 for the correction", "known_error": "Only two deep acceptors' levels were checked, which were 0.06 and 0.13 eV deeper than measured; it binds localised holes less deeply than our study in r²SCAN, by up to 2 eV in the widest gaps."}, "notes": ["Charges from +1 to −1 were calculated, in a supercell of 64 atoms whose images lie 10.3 Å apart. There, at one mean-value k-point, away from Γ, VASP relaxed ten defect structures with PBEsol, and then, with r²SCAN, the best at each charge that the defect held. A relaxation stops, often at its first step in the second functional, once it is predicted to gain under 4 meV more in the first or 8 meV in the second, and that gain is counted. One that runs out of steps may have up to 50 meV left. The size correction (after Kumagai and Oba) uses a static permittivity of 7.2 to 11.1 by axis.", "This Li has no valence electron left to give once the defect's charge is −1, so at +1 the further holes are on the host's atoms. Only the nearest neighbours are listed, so longer bonds may be left out.", "The remaining notes are on the crystal's structure and ground state.", "The gap in r²SCAN is typically 20 to 30% too narrow, by our tests."], "caution": "Some of these results are doubtful; see the notes after them.", "structure": {"cell": {"a": 6.136, "b": 7.158, "c": 5.151}, "sites": [["Ca", "4a", 0.1047, 0.1218, 0], ["Zn", "4a", 0.0729, 0.6293, 0.019], ["O", "4a", 0.047, 0.6073, 0.4016], ["O", "4a", 0.1031, 0.1405, 0.4508]], "relaxed_in": "r²SCAN", "starting_structure": "a calculated one from the Alexandria database"}, "values": {"host_band_gap_eV": 3.84, "stable_charges": [1, -1], "transition_levels": [{"charges": "+1/-1", "above_valence_band_eV": 0.93, "below_conduction_band_eV": 2.92}]}, "ground_state": {"method": "r²SCAN", "program": "our DFT code", "energy_above_hull_meV_per_atom": 91, "magnetic_order": "none"}, "notes_on_the_results": {"notes": ["VASP then ran HSE06 on three of the defect's structures and on the perfect cell, with the atoms held. Those are the states that were stable in r²SCAN or might become so, and the hybrid hasn't tested any other charge. The valence-band top is the perfect cell's highest level, moved by r²SCAN's step from its k-point to the true top, and the gap of 3.8 eV is HSE06's by our DFT code.", "As the Fermi level rises through the gap, the defect's charge goes from +1 to −1. (+1/−1) lies 0.93 eV above the valence-band top and 2.92 eV below the conduction-band bottom. It takes more than one electron at once (negative U), and there the charge 0 lies 0.24 eV higher.", "Counting from the valence-band top, the study from r²SCAN's energies, in the same gap, has (+1/0) unsettled at 0.51 eV; (0/−1) at 1.15 eV. That study's energy at a charge of 0 isn't plain r²SCAN's, whose self-interaction tends to spread a carrier. The trapped hole's energy is taken from its orbital, as calculated in the same structure without that carrier.", "At a charge of −1, it has 4 O at 1.92 to 2.15 Å, where Zn had 4 O at 1.94 to 2.02 Å. At a charge of +1, it has 4 O at 1.85 to 2.01 Å, where Zn had 4 O at 1.94 to 2.02 Å, and lies 0.3 Å off the site, and one O atom has moved 1.0 Å off its site, and two O have formed a bond of 1.52 Å.", "At a charge of +1, HSE06 leaves a force of 0.9 eV/Å, net of any in the perfect cell, on an atom, so that state might gain up to some tenths of an eV by relaxing. With self-interaction taken out, the study in r²SCAN traps a hole 1.15 eV from the valence-band top, at a charge of 0. Methods can differ by half an eV or more on such a carrier, even on one structure.", "HSE06 often makes so wide a gap too narrow, by a few tenths of an eV or, in the widest, by over 2 eV, so levels may lie further from one edge or both than is given, and one just inside the true gap may be missed.", "The remaining notes are on the crystal's structure and ground state.", "Another structure of this formula, one built by analogy with a form of SrZnO₂, in space group Pnma, lies 57 meV per atom below the crystal."]}, "run_times": {"this_property": ["Our DFT code, r²SCAN single point (16 atoms, 48 k-points): 12 s on 4 vCPUs (AMD EPYC).", "Our DFT code, HSE06 single point with band energies (16 atoms, 54 k-points, bands at 1 k-point): 81 s on 16 vCPUs (AMD EPYC).", "Our DFT code, r²SCAN single point with band energies (16 atoms, 96 k-points, bands at 4 k-points): 17 s on 4 vCPUs (AMD EPYC).", "Our DFT code, r²SCAN DFPT Γ-point phonons, permittivity and Born charges with their ground state (16 atoms, 72 k-points, further k-points of its own for the field's response): 51 s on 16 vCPUs (AMD EPYC).", "pydefect, finite-size charge corrections, 19 runs: 2 to 3 s each on 4 vCPUs, summing to 40 s.", "Its runs, timed or not, include those on the perfect crystal, and the semilocal search for the defect's structures."]}}